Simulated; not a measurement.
{"formula": "LiPaUSe4", "space_group": "Imma", "property": "orbital make-up of the electronic states", "method": {"name": "r²SCAN+rVV10, with Löwdin's projections of the states", "program": "our DFT code", "known_error": "In our tests on 61 crystals, our DFT code and VASP agreed within 0.05 eV on a centre and 1 point on a share nine times in ten, but another choice of orbitals often changes a share by 10 to 60% of itself, and typically moves a centre by 0.1 eV, or by 0.3 for an early metal's d and 0.7 for a metal's p."}, "notes": ["Our DFT code projects the states on free atoms' orbitals, made orthogonal by Löwdin's method, and our own script averages over energy, so counts and shares are approximate.", "A shell's centre is the mean energy of the middle 80% of its filled states, over all its element's atoms, and its marks are the means around their 10% and 90% points. Its count includes its share of the bonds, so a formally empty shell has one too.", "In reality the 5f states of Pa and U are much changed by spin–orbit coupling and by correlation, which are left out, so their figures are only a rough guide.", "The shares of the highest filled and the lowest empty state are means over any states that are degenerate with them. Those within 0.3 eV can differ, since a flatter band nearby can outweigh that state.", "The rest of the states lies in shells that aren't named, such as most elements' outer s, or in no orbital, as between the atoms. Most metals' empty p shells aren't projected on, so their neighbours' counts and shares take in part of that weight.", "The d shells of Pa and U are wide enough to take in part of the neighbours' states, so their weight in the filled states can be too high.", "These states are calculated without spin–orbit coupling, which would split Se 4p.", "The remaining notes are on the crystal's structure and ground state.", "Few compounds of Pa have been made, so a missing competing phase is likelier than usual.", "A partly filled 5f shell has several states in r²SCAN, and a calculation can end in one that is up to 0.1 eV per atom above the lowest, with another gap and another ranking of the magnetic orders.", "The ground state's moments on protactinium and uranium are the spins alone, without the orbital moments that spin–orbit coupling brings. The real moments on protactinium and uranium, and their order, may be quite different, or they may vanish.", "r²SCAN puts the filled 5f levels of protactinium and uranium too high and the empty ones too low, so the real gap may be much wider than r²SCAN's.", "With spin–orbit coupling a gap in r²SCAN+rVV10 is usually too narrow, so it needn't be nearer the real one than the gap without.", "r²SCAN+rVV10 can choose the wrong magnetic order, or give one to a crystal that really has none."], "caution": "The crystal's structure or ground state is in some doubt; see the notes after the results.", "values": {"filled_shells": {"Pa 6d": {"electrons_per_atom": 2.4, "centre_eV": null, "lower_mark_eV": null, "upper_mark_eV": -2.5}, "Pa 5f": {"electrons_per_atom": 1.8, "centre_eV": -1.17, "lower_mark_eV": -3.2, "upper_mark_eV": -0.2}, "U 6d": {"electrons_per_atom": 2.0, "centre_eV": null, "lower_mark_eV": null, "upper_mark_eV": -2.6}, "U 5f": {"electrons_per_atom": 3.1, "centre_eV": -0.37, "lower_mark_eV": -2.3, "upper_mark_eV": -0.1}, "Se 4p": {"electrons_per_atom": 4.5, "centre_eV": -3.31, "lower_mark_eV": -4.5, "upper_mark_eV": -2.4}}, "shares_within_0.3_eV_of_the_valence_band_top_percent": {"U 5f": 71, "Pa 5f": 22, "Se 4p": 3, "Pa 6d": 3, "U 6d": 1, "the rest": 1}, "shares_within_0.3_eV_of_the_conduction_band_bottom_percent": {"Pa 5f": 58, "U 6d": 16, "Pa 6d": 15, "Se 4p": 4, "U 5f": 3, "the rest": 3}, "shares_of_the_highest_filled_state_percent": {"U 5f": 84, "Se 4p": 7, "Pa 5f": 4, "U 6d": 3, "Pa 6d": 1, "the rest": 1}, "shares_of_the_lowest_empty_state_percent": {"Pa 6d": 48, "U 6d": 42, "Se 4p": 5, "Pa 5f": 2, "U 5f": 1, "the rest": 3}}, "structure": {"cell": {"a": 8.341, "b": 8.397, "c": 11.805}, "sites": [["Li", "4e", 0, 0.25, 0.6308], ["Pa", "4a", 0, 0, 0], ["U", "4c", 0.25, 0.25, 0.25], ["Se", "8h", 0, 0.0061, 0.2418], ["Se", "8i", 0.2378, 0.25, 0.0009]], "relaxed_in": "r²SCAN+rVV10", "starting_structure": "a calculated one from the Alexandria database"}, "ground_state": {"method": "r²SCAN+rVV10", "program": "our DFT code", "energy_above_hull_meV_per_atom": 66, "magnetic_order": "antiferromagnetic", "kind_of_order_is_decided_in_this_method": false}, "notes_on_the_results": {"notes": ["Part of Pa 6d lies far down, among the s bands, which pull its lower mark down to −13.3 eV, and can pull its centre too, which comes out at −4.81 eV, so neither is given as a value.", "Part of U 6d lies far down, among the s bands, which pull its lower mark down to −13.3 eV, and can pull its centre too, which comes out at −4.63 eV, so neither is given as a value.", "Energies are from the valence-band top, and states are counted down to −12 eV, or −17 for Pa 6d, U 6d and Se 4p. A shell may have gaps between its marks, so its centre is a mean and needn't be a level. Weight in a distant band can pull a mark far out, and the centre too.", "The remaining notes are on the crystal's structure and ground state.", "The magnetic order is undecided, since a last start reached a state below the one that is given, and no other orders were tried there.", "Relaxed from the opposed order's symmetrised structure, with the net moment held at 8 μB in the primitive cell, the crystal reaches a state with parallel spins that lies 13.3 meV per Pa or U atom below the state that is given."]}, "run_times": {"this_property": ["Our DFT code, r²SCAN+rVV10 single point with density of states (28 atoms, 48 k-points, 245-point k-mesh for the density of states, spin-polarised): 27 min on 16 vCPUs (Intel Xeon)."]}}